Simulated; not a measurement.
{"formula": "Cs2SnI6", "space_group": "Fm-3m", "property": "relaxed structure and ground state", "method": {"name": "SCAN", "program": "VASP 6.6.1", "in_general": "The crystal is relaxed with density functional theory in VASP, a plane-wave PAW code, using SCAN, a meta-GGA functional, with spin. DFT starts from a learned potential's guess (PET-MAD or PET-OMat) where that lies near the starting structure, and from the starting structure too where the guess goes far. A few collinear magnetic orders are tried wherever a moment survives, and the relaxation keeps the starting symmetry unless such an order lowers it. All this is at 0 K, for perfectly ordered crystals, without zero-point energy, spin–orbit coupling, a Hubbard U or long-range dispersion forces. VASP gives the energies, forces and stresses, and our own optimiser moves the atoms and the cell, with the stress corrected for the finite cutoff.", "caveats": ["Spin–orbit coupling, which is left out, may narrow or close this gap. In our tests on 207 iodides, pooled over methods from PBE and r²SCAN to hybrids and G₀W₀, it took 0.2 eV off the gap in the median, and up to 0.5."]}, "structure": {"cell": {"a": 11.775}, "sites": [["Cs", "8c", 0.25, 0.25, 0.25], ["Sn", "4a", 0, 0, 0], ["I", "24e", 0.2448, 0, 0]], "relaxed_in": "SCAN", "starting_structure": "a measured one from the Crystallography Open Database", "before_relaxation": {"space_group": "Fm-3m", "cell": {"a": 11.628}, "sites": [["Cs", "8c", 0.25, 0.25, 0.25], ["Sn", "4a", 0, 0, 0], ["I", "24e", 0.2454, 0, 0]]}}, "values": {"volume_Å3_per_atom": 45.35, "density_g_per_cm3": 4.66, "formation_energy_eV_per_atom": -1.019, "band_gap_eV": 0.37, "least_direct_gap_eV": 0.37, "magnetic_order": "none"}, "measured": ["Measured at an unlisted temperature: a = 11.628 Å (Stoumpos et al., Inorganic Chemistry, 2013; COD 4335642). The relaxed volume is 3.8% larger. In the measured cell, the relaxed fractional coordinates put every atom within 0.01 Å of its measured place."], "notes_on_the_results": {"notes": ["Relaxed Cs₂SnI₆: space group Fm-3m, 9 atoms in the primitive cell, 45.35 Å³ per atom, 4.66 g/cm³", "Neighbours: Cs has 12 I at 4.16 Å [CsI₁₂ cuboctahedron]. Sn has 6 I at 2.88 Å [SnI₆ octahedron]. I has 1 Sn at 2.88 Å and 4 Cs at 4.16 Å.", "Formation energy: −1.019 eV per atom, from bcc Cs (space group Im-3m), grey Sn (space group Fd-3m) and solid I₂ (space group Cmce).", "Magnetism: no moments survive from a start with parallel spins.", "Band gap (SCAN): 0.37 eV, direct, at Γ. Spin–orbit coupling, which is left out, may narrow or close this gap. In our tests on 207 iodides, pooled over methods from PBE and r²SCAN to hybrids and G₀W₀, it took 0.2 eV off the gap in the median, and up to 0.5."]}, "run_times": {"this_calculation": ["VASP, SCAN single point (9 atoms, 16 k-points, spin-polarised, light settings): 2.7 min on 4 vCPUs (AMD EPYC).", "The learned potential PET-OMat, finite-difference Hessian to precondition DFT's relaxation, 2 runs (9 atoms): 9 to 10 s each on 4 vCPUs.", "VASP, SCAN relaxation, 2 runs (9 atoms, 3 steps): 4.0 min (4×4×4 k-mesh) and 4.6 min (3×3×3 k-mesh) on 16 vCPUs (AMD EPYC).", "VASP, SCAN single point with band energies (9 atoms, 4×4×4 k-mesh, bands at 34 k-points): 4.7 min on 16 vCPUs (AMD EPYC).", "Together these used 3.8 vCPU-hours."]}}